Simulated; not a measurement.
{"formula": "Na2SO3", "space_group": "P-3", "property": "elastic stiffness", "method": {"name": "r²SCAN, from the stresses under strains of about 1% with the atoms relaxed, at 0 K", "program": "dft", "known_error": "In our tests of r²SCAN on semiconductors and insulators without moments, the bulk modulus was typically 6% from the measured one (167 crystals), and the shear modulus 4%, mostly too high (57)."}, "notes": ["The constants are the independent ones, in Voigt's notation, with x along a and y in the plane of a and b.", "The first three moduli are a polycrystal's, as Hill's means of Reuss's and Voigt's bounds, and they give the sound speeds and the Debye temperature. The hydrostatic bulk modulus is a single crystal's, in the limit of zero pressure. The minimum conductivity is Cahill's estimate of what vibrations alone would carry in the same solid fully disordered, at high temperature, and isn't the crystal's.", "An elastically stable crystal can still have unstable vibrations.", "The remaining notes are on the crystal's structure and ground state.", "The gap in r²SCAN is typically 20 to 30% too narrow, by our tests."], "caution": "The crystal's structure or ground state is in some doubt; see the notes after the results.", "structure": {"cell": {"a": 5.45, "c": 6.051}, "sites": [["Na", "1a", 0, 0, 0], ["Na", "1b", 0, 0, 0.5], ["Na", "2d", "1/3", "2/3", 0.1598], ["S", "2d", "1/3", "2/3", 0.664], ["O", "6g", 0.1213, 0.3809, 0.7669]], "relaxed_in": "r²SCAN", "starting_structure": "a calculated one from the Materials Project"}, "values": {"bulk_modulus_GPa": 47.0, "shear_modulus_GPa": 23.1, "young_modulus_GPa": 59.6, "poisson_ratio": 0.29, "elastically_stable": true, "elastic_constants_GPa": {"C11": 102, "C12": 37.7, "C13": 24.4, "C33": 62.6, "C44": 15.5, "C14": 2.2, "C15": -1.6}, "density_g_per_cm3": 2.69, "hydrostatic_bulk_modulus_GPa": 45.1, "bulk_modulus_bounds_GPa": [45.1, 48.9], "shear_modulus_bounds_GPa": [21.5, 24.7], "universal_anisotropy_index": 0.81, "bulk_over_shear_modulus": 2.03, "young_moduli_along_x_y_z_GPa": [83.3, 83.3, 54.1], "linear_compressibilities_along_x_y_z_per_TPa": [5.05, 5.05, 12.0], "longitudinal_sound_speed_km_per_s": 5.38, "transverse_sound_speed_km_per_s": 2.93, "mean_sound_speed_km_per_s": 3.27, "debye_temperature_K": 414, "minimum_lattice_thermal_conductivity_W_per_m_K": 1.1}, "measured": ["Measured: density 2.633 g/cm³ (given as specific gravity).", "Measured: density 2.633 g/cm³ (288 K)."], "ground_state": {"method": "r²SCAN", "program": "dft", "energy_above_hull_meV_per_atom": 69, "magnetic_order": "none"}, "notes_on_the_results": {"notes": ["The remaining notes are on the crystal's structure and ground state.", "Learned potentials relaxed some other structures of this formula and put them higher, and DFT didn't calculate them, so one may still be lower."]}, "run_times": {"this_property": ["r²SCAN relaxation in a fixed cell for the elastic constants, 5 runs (12 atoms, 135 k-points): from 8 s (5 steps) to 26 s (7 steps) on 16 vCPUs, summing to 79 s."]}}